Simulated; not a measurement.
{"formula": "CsCuTcBr6", "space_group": "P312", "property": "magnetic ground state among collinear orders", "method": {"name": "r²SCAN+rVV10", "program": "dft", "known_error": "On insulators without a U in our tests, it told rightly whether a magnet has a net moment or is an antiferromagnet in 124 of 135, missed measured ordered moments by 0.4 μB on average, and gave an order to 9 of 22 that really have none."}, "notes": ["The moments are spins alone, and a site's is that within a sphere whose radius is about 0.4 of its atom's shortest bond. That holds only a third to three quarters of a 4d or 5d ion's spin.", "r²SCAN binds monovalent Cu in halides too weakly against divalent Cu and the metal, by 0.3 to 0.5 eV for each Cu atom in our tests against measurement. So it makes the real CuCl, CuBr and CuI unstable, and halides with less Cu too stable.", "Without a U, the gap in r²SCAN+rVV10 of a compound with moments on an open d shell can be several times too narrow.", "The nearest spins form triangles, whose three spins can't all be opposed. So a non-collinear order, which this search leaves out, may be lower."], "caution": "Some of these results are doubtful; see the notes after them.", "structure": {"cell": {"a": 6.638, "c": 8.143}, "sites": [["Cs", "1a", 0, 0, 0], ["Cu", "1d", "1/3", "2/3", 0.5], ["Tc", "1f", "2/3", "1/3", 0.5], ["Br", "6l", 0.3665, 0.0118, 0.677]], "relaxed_in": "r²SCAN+rVV10", "starting_structure": "a calculated one from the Alexandria database"}, "values": {"magnetic_order": "antiferromagnetic", "kind_of_order_is_decided_in_this_method": true, "net_moment_μB_per_formula_unit": 0.0, "site_moments_μB": {"Cu": [0.08, -0.08], "Tc": [2.02, -2.02], "Br": [0.03, -0.03]}, "list_of_orders": [{"order": "the ground state's order (spins opposed in 2/3 of the Tc–Tc pairs at 6.64 Å and all at 8.15 Å)", "energy_meV_per_magnetic_atom": -6.8}, {"order": "spins opposed in 2/3 of the Tc–Tc pairs at 6.64 Å and half at 8.15 Å", "energy_meV_per_magnetic_atom": -6.7}, {"order": "spins opposed in 2/3 of the Tc–Tc pairs at 6.64 Å and none at 8.15 Å", "energy_meV_per_magnetic_atom": -6.7}, {"order": "parallel spins", "energy_meV_per_magnetic_atom": 0}]}, "ground_state": {"method": "r²SCAN+rVV10", "program": "dft", "energy_above_hull_meV_per_atom": 92}, "notes_on_the_results": {"notes": ["By their coarse meshes of k-points, the list's energies can be several meV off.", "Spins are opposed in 2/3 of the Tc–Tc pairs at 6.64 Å and in all at 8.14 Å. The spins form alternating (101) layers, 4.7 Å apart.", "This is the lowest state found from six collinear starts. The list's distances and energies, per Tc, are from rougher runs with fewer k-points, on the structure relaxed from parallel spins. With the two compared states relaxed and with the full k-points, this state lies 7.3 meV per Tc below parallel spins. The list leaves out further states, from +563 up."]}}